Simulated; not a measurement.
{"title": "Cd dissolved in Al₃Sc", "series": ["Cd in intermetallic compounds, on a host atom's site", "Guests in Al₃Sc, on the Al site", "Guests in Al₃Sc, on the Sc site"], "method": "Plane-wave PAW DFT in our DFT code, in a neutral periodic cell of the ideal crystal, of fixed size, at 0 K, with no zero-point energy or spin–orbit coupling. The learned potential PET-OMat-S 1.0 proposed starting structures, and gives none of the values. r²SCAN relaxed them with quicker settings: a 2×2×2 k-mesh, a smearing of 0.2 eV, coarser grids, larger cores for a host's late metals, and plane waves that fade out around 390 eV. r²SCAN's energies are single points at those structures, on a 6×6×6 mesh (interpolated from a coarser one) with that cutoff at 390 eV and a search for lower electronic and magnetic states, and are extrapolated from a smearing of 0.1 eV to none. PBEsol, RPBE and optB86b-vdW gave single points on the coarse mesh, with spin only where r²SCAN has moments and with those structures stretched to each one's own lattice, and take r²SCAN's correction for the mesh.", "definitions": "A solution energy is that of putting one guest atom in the crystal, and is positive where that costs energy. The guest comes from hexagonal close-packed Cd. A removed host atom goes to a reservoir at either of two limits. Each is where the host meets that pure element (face-centred cubic Al; hexagonal close-packed Sc) or, if that comes first, where the other element's vacancies cost nothing. Each method has its own limits, which are named as in r²SCAN. These are outer bounds, which ignore antisites, the host's other compounds and any that the guest would form. A relaxation volume is by how much the defect would swell a free crystal, from the cell's pressure. The strain energy is roughly what that swelling would take off the solution energy, and hasn't been taken off. A route's highest saddle includes the making of any vacancy, and so is its activation energy in equilibrium, along its easiest direction. Routes and sites that aren't listed aren't compared, and may be lower.", "known_errors": "These solution energies haven't been checked against measurements. In compounds, activation energies were on average 51% off the measured ones, and 9 of 10 were too high. That misses our mark for the values. In tests, a final mesh 1.6 times as dense moved 9 solution energies by 0.03 eV on average (0.9% of their size, and 0.06 eV at most). Cells of twice the size moved 15 solution energies by 0.05 eV on average (1.4% of their size, and 0.19 eV at most). VASP in our DFT code's place moved 9 solution energies by 0.01 eV on average (0.3% of their size, and 0.03 eV at most).", "host": {"name": "Al₃Sc", "structure": "Cu₃Au type", "space_group": "Pm-3m (221)", "r²SCAN lattice constants, Å": [4.087, 4.087, 4.087], "r²SCAN bulk modulus, GPa": 94, "supercell": "108 sites, at least 12.26 Å from their images", "formation energy, eV per atom": {"r²SCAN": -0.49, "PBEsol": -0.47, "RPBE": -0.44, "optB86b-vdW": -0.48}, "r²SCAN mean Bader charges, e": {"Al": -0.42, "Sc": 1.25}, "r²SCAN chemical potentials, in eV from the pure elements'": {"Al-rich": {"Al": 0.0, "Sc": -1.97}, "Sc-rich": {"Al": -0.66, "Sc": 0.0}}}, "sites": {"on the Al site": {"solution energy, eV": {"against pure Al": {"r²SCAN": 0.43, "PBEsol": 0.34, "RPBE": 0.47, "optB86b-vdW": 0.4}, "Al-rich": {"r²SCAN": 0.43, "PBEsol": 0.34, "RPBE": 0.47, "optB86b-vdW": 0.4}, "Sc-rich": {"r²SCAN": -0.22, "PBEsol": -0.29, "RPBE": -0.11, "optB86b-vdW": -0.24}}, "agreement": "r²SCAN, PBEsol, RPBE and optB86b-vdW put its value against pure Al from 0.34 to 0.47 eV, a spread of 30% of r²SCAN's value.", "in r²SCAN": {"guest's nearest atoms' distances, Å": {"Al": [2.91, 2.91, 2.91, 2.91, 2.91, 2.91, 2.91, 2.91], "Sc": [2.94, 2.94, 2.94, 2.94]}, "guest's Bader charge, e": -0.93, "guest's Bader volume, Å³": 22.8, "guest's moment, μB": 0.0, "relaxation volume, Å³": 5.7, "those distances in the perfect crystal, Å": {"Al": [2.89, 2.89, 2.89, 2.89, 2.89, 2.89, 2.89, 2.89], "Sc": [2.89, 2.89, 2.89, 2.89]}, "guest's distance from the site, Å": 0.0, "largest move of a host atom, Å": 0.05, "strain energy of the fixed cell, eV": 0.01, "atoms around the guest (x y z from it, Å)": "Al 0.00 2.07 2.05; Al -2.07 0.00 -2.05; Al -2.07 0.00 2.05; Al 2.07 0.00 2.05; Al 0.00 2.07 -2.05; Al 2.07 0.00 -2.05; Al 0.00 -2.07 2.05; Al 0.00 -2.07 -2.05; Sc 2.08 2.08 0.00; Sc -2.08 2.08 0.00; Sc -2.08 -2.08 0.00; Sc 2.08 -2.08 0.00"}}, "on the Sc site": {"solution energy, eV": {"against pure Sc": {"r²SCAN": 3.51, "PBEsol": 3.27, "RPBE": 3.14, "optB86b-vdW": 3.31}, "Al-rich": {"r²SCAN": 1.55, "PBEsol": 1.37, "RPBE": 1.39, "optB86b-vdW": 1.39}, "Sc-rich": {"r²SCAN": 3.51, "PBEsol": 3.27, "RPBE": 3.14, "optB86b-vdW": 3.31}}, "agreement": "r²SCAN, PBEsol, RPBE and optB86b-vdW put its value against pure Sc from 3.14 to 3.51 eV, a spread of 11% of r²SCAN's value.", "in r²SCAN": {"guest's nearest atoms' distances, Å": {"Al": [2.89, 2.89, 2.89, 2.89, 2.89, 2.89, 2.9, 2.9, 2.9, 2.9, 2.9, 2.9]}, "guest's Bader charge, e": -0.37, "guest's Bader volume, Å³": 19.9, "guest's moment, μB": 0.0, "relaxation volume, Å³": 5.4, "those distances in the perfect crystal, Å": {"Al": [2.89, 2.89, 2.89, 2.89, 2.89, 2.89, 2.89, 2.89, 2.89, 2.89, 2.89, 2.89]}, "guest's distance from the site, Å": 0.0, "largest move of a host atom, Å": 0.03, "strain energy of the fixed cell, eV": 0.0, "atoms around the guest (x y z from it, Å)": "Al 0.00 -2.05 2.04; Al -2.05 0.00 2.04; Al -2.05 -2.05 0.00; Al 0.00 2.05 2.04; Al 2.05 0.00 2.04; Al 0.00 -2.04 -2.05; Al 2.05 -2.05 0.00; Al -2.05 0.00 -2.05; Al -2.05 2.05 0.00; Al 0.00 2.05 -2.05; Al 2.05 0.00 -2.05; Al 2.05 2.05 0.00"}}}, "compared": {"Al-rich": {"lowest of these sites": {"r²SCAN": "Al site", "PBEsol": "Al site", "RPBE": "Al site", "optB86b-vdW": "Al site"}, "each route's highest saddle over the guest on its lowest site, eV": {"by Al vacancies": {"r²SCAN": 2.56, "PBEsol": 2.56, "RPBE": 2.25, "optB86b-vdW": 2.38}}}, "Sc-rich": {"lowest of these sites": {"r²SCAN": "Al site", "PBEsol": "Al site", "RPBE": "Al site", "optB86b-vdW": "Al site"}, "each route's highest saddle over the guest on its lowest site, eV": {"by Al vacancies": {"r²SCAN": 1.91, "PBEsol": 1.93, "RPBE": 1.67, "optB86b-vdW": 1.74}}}}, "run_times": ["r²SCAN relaxation of the perfect supercell, in our DFT code (108 atoms): 33 s on 16 vCPUs (AMD EPYC).", "r²SCAN single points at the full cutoff, on the fine mesh with a search for lower electronic states, and on the coarse mesh, in our DFT code (108 atoms): 453 s on 16 vCPUs (AMD EPYC).", "single points in PBEsol, RPBE, optB86b-vdW, in our DFT code (108 atoms): 71 s on 8 vCPUs (AMD EPYC).", "relaxations of a reference crystal or molecule in each functional, in our DFT code, 8 runs (1 to 4 atoms): 5 to 22 s each on 8 vCPUs (AMD EPYC, AMD EPYC 9755, Intel Xeon, Intel Xeon 6975P-C).", "a search for single sites' forms with the learned potential PET-OMat-S 1.0, which only proposes structures, 2 runs (108 atoms): 28 to 29 s each on 4 vCPUs (Intel Xeon).", "r²SCAN relaxations of one site, in our DFT code, 2 runs (108 atoms): 51 to 57 s each on 8 vCPUs (AMD EPYC 9755).", "r²SCAN single points at the full cutoff, on the fine mesh with a search for lower electronic states, and on the coarse mesh, in our DFT code, 2 runs (108 atoms): 26 to 27 s each on one H100.", "single points in PBEsol, RPBE, optB86b-vdW, in our DFT code, 2 runs (108 atoms): 9 to 10 s each on one H100."]}